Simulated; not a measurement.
{"formula": "Zr4CoZn", "space_group": "P4/mcc", "property": "orbital make-up of the electronic states", "method": {"name": "r²SCAN, with Löwdin's projections of the states", "program": "our DFT code", "known_error": "In our tests on 61 crystals, our DFT code and VASP agreed within 0.05 eV on a centre and 1 point on a share nine times in ten, but another choice of orbitals often changes a share by 10 to 60% of itself, and typically moves a centre by 0.1 eV, or by 0.3 for an early metal's d and 0.7 for a metal's p."}, "notes": ["Our DFT code projects the states on free atoms' orbitals, made orthogonal by Löwdin's method, and our own script averages over energy, so counts and shares are approximate.", "A shell's centre is the mean energy of the middle 80% of its filled states, over all its element's atoms, and its marks are the means around their 10% and 90% points. Its count includes its share of the bonds, so a formally empty shell has one too.", "In our tests against measurement (in arXiv:1505.05245 and arXiv:2007.11150), r²SCAN put the d states of Zn and Cd 1.6 to 3.2 eV too high.", "Energies are from the Fermi level, and states are counted down to −12 eV, or −17 for Zr 4d and Zn 3d. A shell may have gaps between its marks, so its centre is a mean and needn't be a level. Weight in a distant band can pull a mark far out, and the centre too.", "Densities of states are of both spins, and are converged to about 5%, except beside narrow peaks and in dips. Those at the Fermi level are averaged over about 0.1 eV, so beside a steep edge they take in its tail.", "The rest of the states lies in shells that aren't named, such as most elements' outer s, or in no orbital, as between the atoms. Most metals' empty p shells aren't projected on, so their neighbours' counts and shares take in part of that weight.", "The remaining notes are on the crystal's structure and ground state.", "r²SCAN puts the magnetic metals Cr, Fe and Co too low in energy beside many of their compounds, so one that has been made can seem unstable, most of all where that element is among its competing phases."], "caution": "The crystal's structure or ground state is in some doubt; see the notes after the results.", "structure": {"cell": {"a": 6.576, "c": 5.346}, "sites": [["Zr", "8m", 0.1498, 0.3248, 0], ["Co", "2a", 0, 0, 0.25], ["Zn", "2c", 0.5, 0.5, 0.25]], "relaxed_in": "r²SCAN", "starting_structure": "a calculated one from the Alexandria database"}, "values": {"filled_shells": {"Zr 4d": {"electrons_per_atom": 3.2, "centre_eV": -1.43, "lower_mark_eV": -3.4, "upper_mark_eV": -0.2}, "Co 3d": {"electrons_per_atom": 7.9, "centre_eV": -1.98, "lower_mark_eV": -2.9, "upper_mark_eV": -0.8}, "Zn 3d": {"electrons_per_atom": 9.9, "centre_eV": -7.29, "lower_mark_eV": -7.6, "upper_mark_eV": -7.0}}, "states_at_the_fermi_level_per_eV_per_atom": 1.31, "mean_states_per_eV_per_atom_in_ranges_from_the_fermi_level": {"−1.5 to 0 eV": 1.24, "−0.3 to 0 eV": 1.3, "0 to 0.3 eV": 1.31, "0 to 1.5 eV": 0.97}, "shares_at_the_fermi_level_percent": {"Zr 4d": 72, "Co 3d": 9, "the rest": 18}, "states_at_the_fermi_level_per_eV_per_atom_of_its_element": {"Zr 4d": 1.42, "Co 3d": 0.71, "Zn 3d": 0.024}}, "ground_state": {"method": "r²SCAN", "program": "our DFT code", "energy_above_hull_meV_per_atom": 46, "magnetic_order": "ferromagnetic", "kind_of_order_is_decided_in_this_method": false}, "notes_on_the_results": {"notes": ["Within 1.5 eV of the Fermi level the density of states, per eV and atom and averaged over about 0.1 eV, is highest (1.49) at −0.65 eV. Within 1.5 eV of the Fermi level it is lowest (0.70) at +0.90 eV.", "The remaining notes are on the crystal's structure and ground state.", "The magnetic order is undecided, since the lowest states are too close to rank with confidence. DFT often gives a metal weak moments that the real one lacks, so this one's may not be real."]}, "run_times": {"this_property": ["Our DFT code, r²SCAN single point with density of states (12 atoms, 252 k-points, 1,200-point k-mesh for the density of states, spin-polarised): 47 s on 16 vCPUs (AMD EPYC)."]}}